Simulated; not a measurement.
{"formula": "Zr8Pd3Zn", "space_group": "P4/mmm", "property": "surface energy and work function", "of": {"face": "(1 0 0)", "termination": "half a plane of Zr4Pd2, with Zr4PdZn at 1.66 Å beneath it as cut"}, "method": {"name": "r²SCAN on a slab", "program": "dft", "known_error": "In our r²SCAN tests, work functions were 0.2 eV too low on average and up to 0.7 (37 faces of 16 crystals), and five elements' mean surface energies within 21% of measurement; compounds' are untested."}, "notes": ["The surface stress is rough: in our test on one face of a metal, it went from 0.8 to 1.9 N/m with the mesh and the thickness.", "The cut leaves half of one plane on each side, and a face that ends in a whole plane can have very different values.", "The cut breaks 24.9 Zr–Zr (3.10 to 3.42 Å), 16.6 Zr–Pd (2.90 to 2.91 Å), 5.5 Zr–Zn (2.91 Å), 4.1 Pd–Pd (3.32 Å) and 1.4 Zn–Zn (3.32 Å) bonds per nm², for the two new faces together.", "The slab is bare and stoichiometric. A learned potential (PET-OMat) chose its cut and starting positions, from which r²SCAN relaxed it. A reconstruction may have been missed, and no other thickness was tried."], "values": {"surface_energy_J_per_m2": 2.04, "work_function_eV": 3.3, "tensile_surface_stress_averaged_over_directions_N_per_m": 2.3, "outer_atoms_move_out_from_slab_middle_A": {"Zr": -0.24, "Pd": -0.22}}, "structure": {"cell": {"a": 3.325, "c": 21.784}, "sites": [["Zr", "2g", 0, 0, 0.171], ["Zr", "2g", 0, 0, 0.3276], ["Zr", "2h", 0.5, 0.5, 0.0781], ["Zr", "2h", 0.5, 0.5, 0.4215], ["Pd", "1a", 0, 0, 0], ["Pd", "2h", 0.5, 0.5, 0.2492], ["Zn", "1b", 0, 0, 0.5]], "relaxed_in": "r²SCAN", "starting_structure": "a guess, made by putting other elements into another crystal's structure, and relaxing or resizing it with learned potentials", "slab": {"atoms": 48, "thickness_A": 13.3, "surface_cell": {"a": 3.32, "b": 21.78, "gamma": 90.0}}}, "ground_state": {"method": "r²SCAN", "program": "dft", "energy_above_hull_meV_per_atom": 0, "magnetic_order": "none"}, "notes_on_the_results": {"notes": ["Another cut of this face gives 1.98 J/m², as the mean of its two sides.", "Another cut of this face gives 2.0 J/m², as the mean of its two sides."]}, "run_times": {"this_property": ["The learned potential PET-OMat, first guess at the structure, which DFT may not use (12 atoms): 8 s on 4 vCPUs (Intel Xeon).", "The learned potential PET-OMat, screening and relaxations of candidate slabs, 3 runs (at most 112 atoms): from 58 s (1 face) to 3.5 min (15 faces) on 16 vCPUs, summing to 5.5 min.", "r²SCAN relaxation in a fixed cell, 7 runs (cell with vacuum): from 15 s (24 atoms, 64 k-points, 4 steps) to 5.5 min (48 atoms, 22 k-points, 8 steps) on 16 vCPUs, summing to 19 min.", "r²SCAN single point (12 atoms, 289 k-points, cell with vacuum): 84 s on 4 vCPUs (Intel Xeon).", "r²SCAN single point, 11 runs: from 7 s (12 atoms, 867 k-points) to 3.6 min (96 atoms, 34 k-points, cell with vacuum) on 16 vCPUs, summing to 14 min.", "Together these used 10 vCPU-hours.", "These runs were for 7 cuts of its faces together."]}}